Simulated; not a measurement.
{"series": "ZrO2 with 2n Al on cation sites and n anion vacancies, in a cell of 32 formula units, with the dopants filling adjacent cation planes in turn, normal to the polar phase's b axis, stress-free", "what_changes": "the number n", "about": "These values are gathered from the members' own records, and the series may have further members that aren't given here. A pair of members is compared in the methods that have both. The methods disagree on it if two put it in opposite orders, each by more than any stated margin, and it's otherwise too close to tell if one is within that margin. Signs are counted likewise. A percentage is null where the mean size is within the margin. Agreement between methods doesn't show that they're right.", "quantities": [{"quantity": "the monoclinic (P2₁/c) phase's energy over the polar phase's, in meV per formula unit", "methods_and_checks": ["DFT, from structures that the learned potential PET-MAD proposed. Each semilocal functional has its own relaxations, and any other method is a single point on those of r²SCAN+rVV10. The nearest checks against measurements follow, for r²SCAN+rVV10. The tetragonal phase's energy over the monoclinic's at 0 K, against the heats of that change in hot HfO2 and ZrO2: 28% too high on 2 values (mark 30%); the change is 98% off. This missed our marks. Whether the dopants with which one lab found a high remanent polarisation (Y, La, Sr, Ba, Nd, Sm and Er) favour polar over monoclinic HfO2, at 6.25%, more than those with a low one (Al, Ga, In, Mg, Co and Ni): 42 of 42 pairs go the right way. This met our marks. The order within either group wasn't tested. Which way HfO2's phases move with more Y, Sr, Ba, Mg or Ce, against experiment: 5 of 6 go the right way. This met our marks. The wrong one is Mg's."], "members": [{"member": "n = 0 (Zr32O64)", "r²SCAN+rVV10": -34.2, "r²SCAN": -50.4, "PBEsol": -52.7, "LDA": -39.5, "HSE06": -62.7, "RPA@r²SCAN": -39.3}, {"member": "n = 1 (Zr30Al2O63)", "r²SCAN+rVV10": -31.9, "r²SCAN": -46.0, "PBEsol": -48.3, "LDA": -36.3, "HSE06": -58.3}, {"member": "n = 2 (Zr28Al4O62)", "note": "The polar phase isn't kept in LDA. Its own record lists a doubt. The cell that is listed as the polar phase is strongly distorted, and lies 43% of the way to the tetragonal phase. The cell that is listed as the monoclinic phase is strongly distorted, and lies 26% of the way to the tetragonal phase.", "r²SCAN": -48.7, "PBEsol": -47.6, "HSE06": -64.4}]}, {"quantity": "the tetragonal (P4₂/nmc) phase's energy over the polar phase's, in meV per formula unit", "methods_and_checks": ["DFT, from structures that the learned potential PET-MAD proposed. Each semilocal functional has its own relaxations, and any other method is a single point on those of r²SCAN+rVV10. The nearest checks against measurements follow, for r²SCAN+rVV10. The tetragonal phase's energy over the monoclinic's at 0 K, against the heats of that change in hot HfO2 and ZrO2: 28% too high on 2 values (mark 30%); the change is 98% off. This missed our marks. Whether the dopants with which one lab found a high remanent polarisation (Y, La, Sr, Ba, Nd, Sm and Er) favour polar over monoclinic HfO2, at 6.25%, more than those with a low one (Al, Ga, In, Mg, Co and Ni): 42 of 42 pairs go the right way. This met our marks. The order within either group wasn't tested. Which way HfO2's phases move with more Y, Sr, Ba, Mg or Ce, against experiment: 5 of 6 go the right way. This met our marks. The wrong one is Mg's."], "members": [{"member": "n = 0 (Zr32O64)", "r²SCAN+rVV10": 26.8, "r²SCAN": 30.4, "PBEsol": 26.0, "LDA": 10.1, "HSE06": 31.7, "RPA@r²SCAN": 24.3}, {"member": "n = 1 (Zr30Al2O63)", "r²SCAN+rVV10": -24.6, "r²SCAN": -14.9, "PBEsol": -21.5, "LDA": -44.9, "HSE06": -11.8}, {"member": "n = 2 (Zr28Al4O62)", "note": "The polar phase isn't kept in LDA. Its own record lists a doubt. The cell that is listed as the polar phase is strongly distorted, and lies 43% of the way to the tetragonal phase.", "r²SCAN": -26.7, "PBEsol": -29.6, "HSE06": -26.1}]}, {"quantity": "the polar phase's gap, in eV", "methods_and_checks": ["DFT, from structures that the learned potential PET-MAD proposed. Each semilocal functional has its own relaxations, and any other method is a single point on those of r²SCAN+rVV10. The gap counts a defect's level. The nearest checks against measurements follow. The HSE06 gap, against a film of Hf0.5Zr0.5O2: 6% too high on 1 value (mark 10%). This met our marks."], "members": [{"member": "n = 0 (Zr32O64)", "r²SCAN+rVV10": 4.4, "r²SCAN": 4.4, "PBEsol": 3.87, "LDA": 3.9, "HSE06": 5.52, "G₀W₀@r²SCAN": 5.76}, {"member": "n = 1 (Zr30Al2O63)", "r²SCAN+rVV10": 4.1, "r²SCAN": 4.18, "PBEsol": 3.68, "LDA": 3.64, "HSE06": 5.26}, {"member": "n = 2 (Zr28Al4O62)", "note": "The polar phase isn't kept in LDA. Its own record lists a doubt. The cell that is listed as the polar phase is strongly distorted, and lies 43% of the way to the tetragonal phase.", "r²SCAN+rVV10": 4.13, "r²SCAN": 4.15, "PBEsol": 3.64, "HSE06": 5.27}], "agreement": {"margin": 0.03, "all methods": {"on_each_member's_sign": {"agree": 3, "disagree": 0}, "on_each_pair's_order": {"agree": 2, "disagree": 0, "too_close_to_tell": 1}}, "r²SCAN against r²SCAN+rVV10": {"on_each_member's_sign": {"agree": 3, "disagree": 0}, "on_each_pair's_order": {"agree": 2, "disagree": 0, "too_close_to_tell": 1}, "mean_difference": 0.0333, "mean_absolute_difference_as_percent_of_the_mean_size": 0.8, "mean_absolute_difference_in_changes_between_members_as_percent_of_their_mean_size": 26.7}, "PBEsol against r²SCAN+rVV10": {"on_each_member's_sign": {"agree": 3, "disagree": 0}, "on_each_pair's_order": {"agree": 2, "disagree": 0, "too_close_to_tell": 1}, "mean_difference": -0.48, "mean_absolute_difference_as_percent_of_the_mean_size": 11.4, "mean_absolute_difference_in_changes_between_members_as_percent_of_their_mean_size": 36.7}, "HSE06 against r²SCAN+rVV10": {"on_each_member's_sign": {"agree": 3, "disagree": 0}, "on_each_pair's_order": {"agree": 2, "disagree": 0, "too_close_to_tell": 1}, "mean_difference": 1.14, "mean_absolute_difference_as_percent_of_the_mean_size": 27.1, "mean_absolute_difference_in_changes_between_members_as_percent_of_their_mean_size": 13.3}, "LDA against r²SCAN+rVV10": {"on_each_member's_sign": {"agree": 2, "disagree": 0}, "on_each_pair's_order": {"agree": 1, "disagree": 0}, "mean_difference": -0.48, "mean_absolute_difference_as_percent_of_the_mean_size": 11.3, "mean_absolute_difference_in_changes_between_members_as_percent_of_their_mean_size": 13.3}}}, {"quantity": "the barrier to uniform reversal by the tetragonal structure, in meV per formula unit", "methods_and_checks": ["DFT, from structures that the learned potential PET-MAD proposed. Each semilocal functional has its own relaxations, and any other method is a single point on those of r²SCAN+rVV10. A barrier is its top over the starting state, so it leaves out the larger climb from any lower structure on the way. Barriers have no measured values. The nearest checks against measurements follow, for r²SCAN+rVV10. The steepest slope of a uniform reversal's energy against its polarisation, on the route where it's least, against the coercive fields along c of (111) HfO2 films with Ce, Y or Zr: 7.7 times as large on 5 values (mark 50%). This missed our marks. Films switch by nuclei and moving walls."], "members": [{"member": "n = 0 (Zr32O64)", "r²SCAN+rVV10": 42.2, "r²SCAN": 40.8, "PBEsol": 41.5, "LDA": 39.0, "HSE06": 41.1, "RPA@r²SCAN": 45.6}, {"member": "n = 1 (Zr30Al2O63)", "note": "Its own record lists a doubt. In r²SCAN+rVV10 the band by the tetragonal structure passes through a structure 18 meV per formula unit below both polar states. The barrier that is given counts from the start, and the climb out of that structure is larger.", "r²SCAN+rVV10": 9.0, "r²SCAN": 9.2, "PBEsol": 10.7, "LDA": 7.8, "HSE06": 10.0}, {"member": "n = 2 (Zr28Al4O62)", "note": "No value, as the reversed state relaxed to a structure nearer to the tetragonal phase."}], "agreement": {"margin": 2.0, "all methods": {"on_each_member's_sign": {"agree": 2, "disagree": 0}, "on_each_pair's_order": {"agree": 1, "disagree": 0}}, "r²SCAN against r²SCAN+rVV10": {"on_each_member's_sign": {"agree": 2, "disagree": 0}, "on_each_pair's_order": {"agree": 1, "disagree": 0}, "mean_difference": -0.6, "mean_absolute_difference_as_percent_of_the_mean_size": 3.1, "mean_absolute_difference_in_changes_between_members_as_percent_of_their_mean_size": 4.8}, "PBEsol against r²SCAN+rVV10": {"on_each_member's_sign": {"agree": 2, "disagree": 0}, "on_each_pair's_order": {"agree": 1, "disagree": 0}, "mean_difference": 0.5, "mean_absolute_difference_as_percent_of_the_mean_size": 4.7, "mean_absolute_difference_in_changes_between_members_as_percent_of_their_mean_size": 7.2}, "LDA against r²SCAN+rVV10": {"on_each_member's_sign": {"agree": 2, "disagree": 0}, "on_each_pair's_order": {"agree": 1, "disagree": 0}, "mean_difference": -2.2, "mean_absolute_difference_as_percent_of_the_mean_size": 8.6, "mean_absolute_difference_in_changes_between_members_as_percent_of_their_mean_size": 6.0}, "HSE06 against r²SCAN+rVV10": {"on_each_member's_sign": {"agree": 2, "disagree": 0}, "on_each_pair's_order": {"agree": 1, "disagree": 0}, "mean_difference": -0.05, "mean_absolute_difference_as_percent_of_the_mean_size": 4.1, "mean_absolute_difference_in_changes_between_members_as_percent_of_their_mean_size": 6.3}}}, {"quantity": "the barrier to uniform reversal across the cation planes, in meV per formula unit", "methods_and_checks": ["DFT, from structures that the learned potential PET-MAD proposed. Each semilocal functional has its own relaxations, and any other method is a single point on those of r²SCAN+rVV10. A barrier is its top over the starting state, so it leaves out the larger climb from any lower structure on the way. Barriers have no measured values. The nearest checks against measurements follow, for r²SCAN+rVV10. The steepest slope of a uniform reversal's energy against its polarisation, on the route where it's least, against the coercive fields along c of (111) HfO2 films with Ce, Y or Zr: 7.7 times as large on 5 values (mark 50%). This missed our marks. Films switch by nuclei and moving walls."], "members": [{"member": "n = 0 (Zr32O64)", "r²SCAN+rVV10": 129.1, "r²SCAN": 142.4, "PBEsol": 134.8, "LDA": 130.7, "HSE06": 163.8, "RPA@r²SCAN": 144.0}, {"member": "n = 1 (Zr30Al2O63)", "r²SCAN+rVV10": 143.8, "r²SCAN": 155.6, "PBEsol": 145.5, "LDA": 143.6, "HSE06": 174.1}, {"member": "n = 2 (Zr28Al4O62)", "note": "The polar phase isn't kept in LDA. Its own record lists a doubt. The cell that is listed as the polar phase is strongly distorted, and lies 43% of the way to the tetragonal phase. On the route across the cation planes, in r²SCAN+rVV10, r²SCAN and PBEsol, an atom ends on another site than its own, as when it fills a vacancy. That hop is part of the route's energies and of the charge that it moves.", "r²SCAN": 169.6, "PBEsol": 156.0, "HSE06": 184.8}]}, {"quantity": "the barrier on the lowest free path found, in meV per formula unit", "methods_and_checks": ["DFT, from structures that the learned potential PET-MAD proposed. Each semilocal functional has its own relaxations, and any other method is a single point on those of r²SCAN+rVV10. A barrier is its top over the starting state, so it leaves out the larger climb from any lower structure on the way. On a free path the rows of atoms needn't reverse in step, so its barrier depends on the cell's size. The main method is r²SCAN+rVV10. The other methods have only the saddle that is highest in the main one. Barriers have no measured values. The nearest checks against measurements follow, for r²SCAN+rVV10. The steepest slope of a uniform reversal's energy against its polarisation, on the route where it's least, against the coercive fields along c of (111) HfO2 films with Ce, Y or Zr: 7.7 times as large on 5 values (mark 50%). This missed our marks. Films switch by nuclei and moving walls."], "members": [{"member": "n = 0 (Zr32O64)", "note": "Its rows are in step at its top.", "r²SCAN+rVV10": 42.2, "r²SCAN": 40.8, "PBEsol": 41.6, "LDA": 38.3, "HSE06": 40.9}, {"member": "n = 1 (Zr30Al2O63)", "note": "Not every route had a reversed state to search towards.", "r²SCAN+rVV10": 6.4, "r²SCAN": 6.8, "PBEsol": 7.5, "LDA": 4.6, "HSE06": 7.2}, {"member": "n = 2 (Zr28Al4O62)", "note": "The polar phase isn't kept in LDA. Not every route had a reversed state to search towards. The free path began as the route across the cation planes. Its own record lists a doubt. The cell that is listed as the polar phase is strongly distorted, and lies 43% of the way to the tetragonal phase. In PBEsol no saddle was found near the free path's top, so it has no value there. On the route across the cation planes, in r²SCAN+rVV10, r²SCAN and PBEsol, an atom ends on another site than its own, as when it fills a vacancy. That hop is part of the route's energies and of the charge that it moves.", "r²SCAN": 86.0, "HSE06": 88.7}]}, {"quantity": "the polarisation that reverses by the tetragonal structure, in μC/cm²", "methods_and_checks": ["DFT, from structures that the learned potential PET-MAD proposed. Each semilocal functional has its own relaxations, and any other method is a single point on those of r²SCAN+rVV10. The nearest checks against measurements follow, for r²SCAN+rVV10. The polarisation by the tetragonal route, against spontaneous ones inferred from Y-doped HfO2 films: 12% off on 3 values (mark 20%). This met our marks. That polarisation, against √3 times the remanent one of (111) HfO2 films with Ce, Y or Zr: 2.1 times as large on 5 values (mark 20%); the changes are 46% off; 2 of 2 go the right way. This missed our marks. A remanent value counts only the part of a film that is polar and switches."], "members": [{"member": "n = 0 (Zr32O64)", "r²SCAN+rVV10": 53.7, "r²SCAN": 51.7, "PBEsol": 54.5, "LDA": 56.4}, {"member": "n = 1 (Zr30Al2O63)", "r²SCAN+rVV10": 37.0, "r²SCAN": 35.3, "PBEsol": 39.5, "LDA": 40.9}, {"member": "n = 2 (Zr28Al4O62)", "note": "No value, as the reversed state relaxed to a structure nearer to the tetragonal phase."}], "agreement": {"margin": 0.3, "all methods": {"on_each_member's_sign": {"agree": 2, "disagree": 0}, "on_each_pair's_order": {"agree": 1, "disagree": 0}}, "r²SCAN against r²SCAN+rVV10": {"on_each_member's_sign": {"agree": 2, "disagree": 0}, "on_each_pair's_order": {"agree": 1, "disagree": 0}, "mean_difference": -1.85, "mean_absolute_difference_as_percent_of_the_mean_size": 4.1, "mean_absolute_difference_in_changes_between_members_as_percent_of_their_mean_size": 1.8}, "PBEsol against r²SCAN+rVV10": {"on_each_member's_sign": {"agree": 2, "disagree": 0}, "on_each_pair's_order": {"agree": 1, "disagree": 0}, "mean_difference": 1.65, "mean_absolute_difference_as_percent_of_the_mean_size": 3.6, "mean_absolute_difference_in_changes_between_members_as_percent_of_their_mean_size": 10.2}, "LDA against r²SCAN+rVV10": {"on_each_member's_sign": {"agree": 2, "disagree": 0}, "on_each_pair's_order": {"agree": 1, "disagree": 0}, "mean_difference": 3.3, "mean_absolute_difference_as_percent_of_the_mean_size": 7.3, "mean_absolute_difference_in_changes_between_members_as_percent_of_their_mean_size": 7.2}}}, {"quantity": "the polarisation that reverses across the cation planes, in μC/cm²", "methods_and_checks": ["DFT, from structures that the learned potential PET-MAD proposed. Each semilocal functional has its own relaxations, and any other method is a single point on those of r²SCAN+rVV10. The nearest checks against measurements follow, for r²SCAN+rVV10. The polarisation by the tetragonal route, against spontaneous ones inferred from Y-doped HfO2 films: 12% off on 3 values (mark 20%). This met our marks. That polarisation, against √3 times the remanent one of (111) HfO2 films with Ce, Y or Zr: 2.1 times as large on 5 values (mark 20%); the changes are 46% off; 2 of 2 go the right way. This missed our marks. A remanent value counts only the part of a film that is polar and switches."], "members": [{"member": "n = 0 (Zr32O64)", "r²SCAN+rVV10": 66.5, "r²SCAN": 67.8, "PBEsol": 66.2, "LDA": 66.1}, {"member": "n = 1 (Zr30Al2O63)", "r²SCAN+rVV10": 75.1, "r²SCAN": 76.7, "PBEsol": 74.2, "LDA": 73.9}, {"member": "n = 2 (Zr28Al4O62)", "note": "The polar phase isn't kept in LDA. Its own record lists a doubt. The cell that is listed as the polar phase is strongly distorted, and lies 43% of the way to the tetragonal phase. On the route across the cation planes, in r²SCAN+rVV10, r²SCAN and PBEsol, an atom ends on another site than its own, as when it fills a vacancy. That hop is part of the route's energies and of the charge that it moves.", "r²SCAN": 80.1, "PBEsol": 78.6}]}]}